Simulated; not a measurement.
{"material": "Fm-3m Co₂FeAl(111) on P4₂/nmc Nb₄O₅(101)", "family": "joints between two conductors", "design": {"substrate": "Nb4O5", "film": "Co2FeAl", "fit": 1}, "method": "One abrupt interface between two stoichiometric slabs in vacuum, at 0 K, with the film strained to the substrate. Indices are on the axes of each space group's standard setting. Each crystal was relaxed beforehand in r²SCAN+rVV10 in VASP. The learned potential PET-MAD ranked its faces and endings, and with D3 chose the arrangement, and but for magnetic metals and some other magnets set the film's thinning and inner displacements and each slab's far face, which DFT holds as they are. r²SCAN+rVV10 in our DFT code (PAW, 480 eV, dipole correction) relaxed up to 6 Å on each side of the interface, and the same atoms of each slab alone, for up to three pairs of endings. The values are those of the pair with the highest work of separation less the cost of its two cuts, which is the potential's less what the bare slabs gain in DFT.", "check_against_measurements": {"summary": "The works were compared with published values for 30 pairs. The 6 pairs of solid elements, whose values rest on estimated surface energies, were 0.27 J/m² off (root mean square), but the 24 of a metal on a carbide, nitride or boride, mostly measured as liquid drops and then raised by 28% (the median by which the solid metals' calculated surface energies exceed their liquids' measured surface tensions), were 1.3 J/m² too high on average, and their differences hardly beat predicting none (1.15 against 1.26 J/m²). The work functions of 41 faces, nearly all of elements, were 0.31 eV off, and 0.11 eV too low on average. Works between other compounds, and the distance, are unchecked. About a fifth of the library was added after this comparison: most of its magnets, ordered alloys and semimetals, every crystal of over 24 atoms, and those with Pr, Nd or a noble gas.", "properties": {"work of separation": {"bar": "missed, with an error in a change of 1.18 J/m², against a bar of 0.45 and 1.44 for predicting no change", "least_change_taken_as_resolved": "1.45 J/m²"}, "contact potential": {"bar": "missed, with an error in a change of 0.41 eV, against a bar of 0.30 and 0.82 for predicting no change", "least_change_taken_as_resolved": "0.45 eV"}}}, "warnings": ["Nothing tests how far the two crystals would react in time, or whether this interface could be grown. Other faces, endings or oxygen contents can give very different values."], "caution": "Some of these results are doubtful; see the notes after them.", "substrate": {"formula": "Nb4O5", "space_group": "P4_2/nmc", "lattice_lengths_A": [6.645, 6.645, 4.8], "face": "(101)", "cells_in_the_ending": 1, "outer_planes_before_relaxing": "Nb, O₄ at 0.8 Å, Nb₂ at 1.1 Å, Nb at 1.6 Å (the cut goes through a plane of Nb₂, and leaves it partly filled, with Nb)", "on_the_relaxed_bare_face": "each element's outermost atom lies at a depth of 0.0 Å for Nb and 0.4 Å for O", "bare_work_function_eV": 3.31}, "film": {"formula": "Co2FeAl", "space_group": "Fm-3m", "lattice_lengths_A": [5.644, 5.644, 5.644], "face": "(111)", "cells_in_the_ending": 1, "outer_planes_before_relaxing": "Co, Fe at 0.8 Å, Co at 1.6 Å, Al at 2.4 Å", "on_the_relaxed_bare_face": "each element's outermost atom lies at a depth of 0.0 Å for Co, 0.8 Å for Fe and 2.4 Å for Al", "note": "The lattice lengths are the unstrained crystal's, and the bare levels the strained film's.", "bare_work_function_eV": 4.01}, "fit": "4 cells of Co₂FeAl(111) on 1 of Nb₄O₅(101), with [1-21] along [010], in 54.5 Å² and 118 atoms; the film is strained by +2.7% and −3.9% in the plane and +0.6% along its normal", "values": {"work_of_separation_J_per_m2": 3.03, "shortest_distance_across_A": 1.92, "contact_potential_eV": 0.7}, "standard_errors": {}, "definitions": {"work_of_separation_J_per_m2": "The energy to part the interface into two relaxed slabs, with the film still strained.", "shortest_distance_across_A": "The shortest distance between an atom of the substrate and one of the film.", "contact_potential_eV": "The film's work function less the substrate's, on the bare faces that join."}, "search": ["the learned potential PET-MAD, with D3's dispersion, relaxed 48 placings of 6 pairs of endings, and has a work of separation of 3.09 J/m² for this one", "Nb₄O₅ ends, before relaxing and in one cell of its face, in Nb, O₄ at 0.8 Å, Nb₂ at 1.1 Å, Nb at 1.6 Å (the cut goes through a plane of Nb₂, and leaves it partly filled, with Nb)", "Co₂FeAl ends, before relaxing and in one cell of its face, in Co, Fe at 0.8 Å, Co at 1.6 Å, Al at 2.4 Å", "the potential has no spin, and was given Ni in place of Co and Cr in place of Fe", "in the search, ferromagnetic Co₂FeAl kept its bulk's structure throughout"], "other_endings": ["in the same DFT with Nb₄O₅ ending in O, Nb at 0.4 Å, Nb₂ at 0.8 Å, O₄ at 1.1 Å (the cut goes through a plane of O₂, and leaves it partly filled, with O) and Co₂FeAl ending in Fe, Co at 0.8 Å, Al at 1.6 Å, Co at 2.4 Å, which ranks 0.34 J/m² behind: contact potential +0.18 eV and work of separation 2.71 J/m², with a bare work function of 4.07 eV for Nb₄O₅, a bare work function of 4.25 eV for Co₂FeAl and Fe–O nearest across (its joined cell's furthest atom, of O, moved 0.65 Å; less sure, for a rearranged bare slab)", "in the same DFT with Co₂FeAl ending in Fe, Co at 0.8 Å, Al at 1.6 Å, Co at 2.4 Å, which ranks 0.53 J/m² behind: contact potential +0.94 eV and work of separation 2.72 J/m², with a bare work function of 4.25 eV for Co₂FeAl and Fe–O nearest across (its joined cell's furthest atom, of Nb, moved 0.62 Å)"], "bonding": "shortest distance across 1.92 Å (Co–O, the film's atom first); contacts within 1.17 times their covalent radii and 0.7 Å of both atoms' shortest: Co–O 3.7 per nm² at 1.92–1.97 Å, Co–Nb 11.0 per nm² at 2.38–2.81 Å, Fe–Nb 3.7 per nm² at 2.61–2.86 Å", "structure": {"cell_A": [[6.645, 0.0, 0.0], [0.0, 8.197, 0.0], [0.0, 0.0, 38.4]], "symbols": "Nb O O O O Nb Nb Nb O O Nb Nb Nb O O O O Nb Nb O O O O Nb Nb Nb O O Nb Nb Nb O O O O Nb Nb O O O O Nb Nb Nb O O Nb Nb Nb O O O O Nb Al Co Fe Co Al Co Fe Co Al Co Fe Co Al Co Fe Co Al Co Fe Co Al Co Fe Co Al Co Fe Co Al Co Fe Co Al Co Fe Co Al Co Fe Co Al Co Fe Co Al Co Fe Co Al Co Fe Co Al Co Fe Co Al Co Fe Co Al Co Fe Co", "substrate_atoms": 54, "positions_from_the_learned_potential_A": [[3.33, 3.7, 7.03], [4.91, 2.72, 7.42], [5.12, 6.93, 7.52], [1.53, 6.92, 7.52], [1.74, 2.72, 7.42], [1.3, 0.68, 8.01], [5.35, 0.68, 8.01], [3.33, 6.14, 8.26], [0.0, 4.32, 8.84], [3.33, 0.4, 8.38], [0.0, 6.44, 8.89], [1.86, 3.69, 9.36], [4.79, 3.69, 9.36], [5.22, 1.73, 9.8], [4.71, 5.79, 9.74], [1.94, 5.8, 9.74], [1.43, 1.73, 9.8], [0.0, 0.4, 10.58], [3.32, 1.17, 10.61], [4.74, 8.07, 11.4], [5.21, 3.99, 11.4], [1.44, 3.98, 11.4], [1.91, 8.07, 11.4], [1.37, 6.09, 11.72], [5.28, 6.09, 11.72], [3.32, 3.33, 12.17], [0.0, 1.41, 12.52], [3.32, 5.5, 12.52], [6.64, 3.57, 12.84], [1.95, 0.82, 13.33], [4.69, 0.82, 13.34], [5.21, 7.04, 13.63], [4.76, 2.93, 13.64], [1.88, 2.93, 13.61], [1.42, 7.04, 13.62], [6.64, 5.76, 14.4], [3.32, 6.54, 14.48], [4.74, 5.23, 15.31], [5.27, 1.13, 15.37], [1.39, 1.14, 15.33], [1.88, 5.26, 15.25], [1.49, 3.27, 15.6], [5.18, 3.26, 15.66], [3.32, 0.49, 16.1], [6.57, 7.02, 16.2], [3.34, 2.57, 16.05], [6.64, 0.86, 16.87], [1.67, 6.27, 17.15], [4.84, 6.23, 17.17], [4.83, 4.14, 17.61], [4.77, 0.04, 17.68], [1.84, 0.11, 17.53], [2.02, 4.23, 17.45], [0.15, 3.73, 17.96], [2.89, 7.92, 31.37], [4.0, 5.87, 30.55], [1.78, 5.87, 29.73], [2.89, 7.92, 28.91], [4.0, 5.87, 28.09], [1.78, 5.87, 27.27], [2.89, 7.92, 26.45], [4.0, 5.87, 25.63], [1.78, 5.87, 24.81], [2.89, 7.92, 23.99], [4.0, 5.87, 23.17], [1.78, 5.87, 22.35], [2.89, 7.92, 21.53], [4.0, 5.87, 20.71], [1.78, 5.87, 19.89], [2.89, 7.92, 19.07], [2.89, 3.82, 31.37], [4.0, 1.77, 30.55], [1.78, 1.77, 29.73], [2.89, 3.82, 28.91], [4.0, 1.77, 28.09], [1.78, 1.77, 27.27], [2.89, 3.82, 26.45], [4.0, 1.77, 25.63], [1.78, 1.77, 24.81], [2.89, 3.82, 23.99], [4.0, 1.77, 23.17], [1.78, 1.77, 22.35], [2.89, 3.82, 21.53], [4.0, 1.77, 20.71], [1.78, 1.77, 19.89], [2.89, 3.82, 19.07], [6.21, 1.77, 31.37], [0.68, 7.92, 30.55], [5.11, 7.92, 29.73], [6.21, 1.77, 28.91], [0.68, 7.92, 28.09], [5.11, 7.92, 27.27], [6.21, 1.77, 26.45], [0.68, 7.92, 25.63], [5.11, 7.92, 24.81], [6.21, 1.77, 23.99], [0.68, 7.92, 23.17], [5.11, 7.92, 22.35], [6.21, 1.77, 21.53], [0.68, 7.92, 20.71], [5.11, 7.92, 19.89], [6.21, 1.77, 19.07], [6.21, 5.87, 31.37], [0.68, 3.82, 30.55], [5.11, 3.82, 29.73], [6.21, 5.87, 28.91], [0.68, 3.82, 28.09], [5.11, 3.82, 27.27], [6.21, 5.87, 26.45], [0.68, 3.82, 25.63], [5.11, 3.82, 24.81], [6.21, 5.87, 23.99], [0.68, 3.82, 23.17], [5.11, 3.82, 22.35], [6.21, 5.87, 21.53], [0.68, 3.82, 20.71], [5.11, 3.82, 19.89], [6.21, 5.87, 19.07]], "relaxed_positions_A": [[3.33, 3.7, 7.03], [4.91, 2.72, 7.42], [5.12, 6.93, 7.52], [1.53, 6.92, 7.52], [1.74, 2.72, 7.42], [1.3, 0.68, 8.01], [5.35, 0.68, 8.01], [3.33, 6.14, 8.26], [0.0, 4.32, 8.84], [3.33, 0.4, 8.38], [0.0, 6.44, 8.89], [1.86, 3.69, 9.36], [4.79, 3.69, 9.36], [5.22, 1.73, 9.8], [4.71, 5.79, 9.74], [1.94, 5.8, 9.74], [1.43, 1.73, 9.8], [0.0, 0.4, 10.58], [3.32, 1.17, 10.61], [4.74, 8.07, 11.4], [5.21, 3.99, 11.4], [1.44, 3.98, 11.4], [1.91, 8.07, 11.4], [1.37, 6.09, 11.72], [5.28, 6.09, 11.72], [3.32, 3.33, 12.17], [0.0, 1.41, 12.52], [3.32, 5.5, 12.52], [6.64, 3.59, 12.87], [1.95, 0.83, 13.32], [4.69, 0.83, 13.34], [5.22, 7.06, 13.63], [4.75, 2.95, 13.64], [1.88, 2.94, 13.6], [1.42, 7.05, 13.62], [6.63, 5.79, 14.42], [3.33, 6.56, 14.49], [4.75, 5.28, 15.33], [5.26, 1.16, 15.37], [1.37, 1.16, 15.33], [1.89, 5.29, 15.26], [1.46, 3.29, 15.58], [5.17, 3.29, 15.65], [3.31, 0.51, 16.11], [6.56, 7.05, 16.21], [3.32, 2.57, 15.98], [6.64, 0.91, 16.87], [1.58, 6.24, 17.15], [4.97, 6.23, 17.3], [4.78, 4.14, 17.54], [4.68, 0.07, 17.64], [1.86, 0.07, 17.52], [1.97, 4.21, 17.41], [0.12, 3.68, 18.04], [3.07, 7.85, 31.37], [4.17, 5.8, 30.55], [1.96, 5.8, 29.73], [3.07, 7.85, 28.91], [4.17, 5.8, 28.09], [1.96, 5.8, 27.27], [3.07, 7.85, 26.46], [4.17, 5.8, 25.64], [1.96, 5.8, 24.82], [3.03, 7.85, 23.98], [4.13, 5.81, 23.17], [1.91, 5.8, 22.37], [2.98, 7.85, 21.5], [4.11, 5.82, 20.63], [1.9, 5.8, 19.96], [2.95, 7.73, 19.07], [3.07, 3.75, 31.37], [4.17, 1.7, 30.55], [1.96, 1.7, 29.73], [3.07, 3.75, 28.91], [4.17, 1.7, 28.09], [1.96, 1.7, 27.27], [3.07, 3.75, 26.46], [4.17, 1.7, 25.64], [1.96, 1.7, 24.82], [3.03, 3.75, 23.98], [4.12, 1.7, 23.17], [1.9, 1.7, 22.33], [2.96, 3.76, 21.5], [4.06, 1.71, 20.66], [1.83, 1.7, 19.87], [3.0, 3.81, 18.98], [6.39, 1.7, 31.37], [0.85, 7.85, 30.55], [5.28, 7.85, 29.73], [6.39, 1.7, 28.91], [0.85, 7.85, 28.09], [5.28, 7.85, 27.27], [6.39, 1.7, 26.46], [0.85, 7.85, 25.64], [5.28, 7.85, 24.82], [6.36, 1.7, 24.0], [0.81, 7.85, 23.16], [5.21, 7.85, 22.34], [6.3, 1.69, 21.59], [0.74, 7.85, 20.62], [5.15, 7.84, 19.88], [6.18, 1.68, 19.2], [6.39, 5.8, 31.37], [0.85, 3.75, 30.55], [5.28, 3.75, 29.73], [6.39, 5.8, 28.91], [0.85, 3.75, 28.09], [5.28, 3.75, 27.27], [6.39, 5.8, 26.46], [0.85, 3.75, 25.64], [5.28, 3.75, 24.82], [6.36, 5.8, 24.0], [0.81, 3.75, 23.18], [5.21, 3.76, 22.39], [6.32, 5.8, 21.59], [0.73, 3.73, 20.66], [5.1, 3.76, 20.05], [6.34, 5.86, 19.21]], "largest_force_eV_per_A": 0.144}, "notes_on_the_results": {"warnings": ["Relaxation hadn't settled in the joined cell (0.14 eV/Å)."]}, "run_times": ["structure search with the learned potential PET-MAD and D3 (118 atoms): 353 s on 16 vCPUs (AMD EPYC).", "r²SCAN+rVV10 relaxation of a slab in our DFT code, 9 runs (54 to 118 atoms): 74 to 3,858 s each on 16 vCPUs (AMD EPYC, Intel Xeon).", "r²SCAN+rVV10 single point of a slab in our DFT code, 3 runs (118 atoms): 873 to 1,037 s each on 60 vCPUs (Intel Xeon).", "r²SCAN+rVV10 single point of a slab in our DFT code, 4 runs (54 to 64 atoms): 54 to 252 s each on 16 vCPUs (AMD EPYC, Intel Xeon).", "r²SCAN+rVV10 relaxation of a slab in our DFT code, 2 runs (118 atoms): 6,172 to 16,024 s each on 16 vCPUs (AMD EPYC, Intel Xeon).", "r²SCAN+rVV10 relaxation of a slab in our DFT code (118 atoms): 7,931 s on 16 vCPUs (AMD EPYC)."]}